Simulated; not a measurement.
{"material": "Ga0.75Sc0.25N with Gd on 16.7% of the cation sites, stress-free", "wanted": "its permittivity, stiffness and piezoelectric constants", "series": ["Wurtzites with 8 Gd on cation sites, in a cell of 48 formula units, stress-free: the host changes", "Ga0.75Sc0.25N with 8 X on cation sites, in a cell of 48 formula units, stress-free: the element X changes", "Ga0.75Sc0.25N with n Gd on cation sites, in a cell of 48 formula units, stress-free: the number n changes"], "method": "Plane-wave PAW DFT in our DFT code, at 0 K, in a neutral periodic cell of 48 formula units, Ga28Sc12Gd8N48, with a smooth cutoff centred at 570 eV (510 in HSE06). Structures were searched with the learned potential PET-MAD, and relaxed on the forces of r²SCAN+rVV10. The cations are in one fixed quasi-random arrangement. The cell's a and c are relaxed, and it keeps its hexagonal shape. The 4f shell of Gd is held in the core. Values in r²SCAN, PBEsol, LDA and HSE06 are each relaxed again in that functional, on its own lattice. Gaps are between the last filled and the first empty level on four k-points that include Γ, after a search for lower electronic states. Optical permittivities and Born charges are by perturbation theory, on k-points that our DFT code refines. The ions' harmonic response, the stiffness and the Berry phases are by finite differences on a shifted 2×2×2 k-mesh, and in HSE06 on those four points.", "definitions": "Permittivities are relative and at fixed strain, stiffnesses are at fixed field, and piezoelectric constants are the proper ones. All are those of one domain, with no part from moving walls, hopping defects or a change of phase. Axis 3 is c, from a cation to the anion that it bonds along c, and the tensors are averaged about it. d33f = e33/C33 and e31f = e31 − e33·C13/C33 are a clamped film's, kt² = e33²/(e33² + ε₀·ε33·C33), and the sound speed is the longitudinal one at open circuit. The effective polar frequency is that at which one vibration with all the Born charges' strength would give the ions' part of the permittivity. The shifts are means along axis 3, for a field or a strain along it, and linearity is tested only there. Coordinations are Hoppe's effective ones.", "known_errors": ["Mean errors of r²SCAN+rVV10 against measurements at room temperature, with marks that were set beforehand: undoped wurtzites' stiffness, 5% on 15 values (mark 10%); undoped wurtzites' piezoelectric constants, 17% on 6 values (mark 20%); undoped wurtzites' static permittivity, 8% on 5 values (mark 15%); d33 in wurtzite alloys other than AlScN, 57% on 4 values (mark 30%), which misses; their gain in d33, 37% on 6 changes with doping (mark 50%); wurtzites' optical permittivity, 12% on 11 values (mark 10%) and 37% on 5 changes with doping (mark 50%), which misses.", "For GaN alone, the sizes were off by these amounts: static permittivity +0 to +1% (2 values); stiffness −2 to +5% (5 values); optical permittivity +1% (1 value).", "Most alloys' measured values are films' or resonators', and laboratories differ by up to about half, so that error may not all be the method's. Strained films, GaN's piezoelectric constants and hosts other than AlN, GaN and ZnO weren't checked against measurements.", "Against denser k-meshes, in three alloys, the semilocal permittivities, stiffnesses and e33 moved by 0.2% at most, and the shears' e by under 2%.", "In 8 polar cells VASP, along our DFT code's patterns of shifts, differed on average by 12.6% in the ions' part of ε33, 1.2% in e33 and 0.3% in C33.", "In 12 nitride alloys, the standard deviation between two or three quasi-random arrangements was 0 to 8% in e33, 1 to 12% in d33f and 0 to 5% in ε33."], "phases": {"wurtzite": {"static_permittivity_33": {"r²SCAN+rVV10": 15.42, "r²SCAN": 15.47, "PBEsol": 16.36, "LDA": 15.99, "HSE06": 14.92}, "static_permittivity_11": {"r²SCAN+rVV10": 11.68, "r²SCAN": 11.74, "PBEsol": 12.29, "LDA": 12.01, "HSE06": 11.22}, "optical_permittivity_33": {"r²SCAN+rVV10": 6.2, "r²SCAN": 6.17, "PBEsol": 6.79, "LDA": 6.7, "HSE06": 5.74}, "optical_permittivity_11": {"r²SCAN+rVV10": 6.08, "r²SCAN": 6.05, "PBEsol": 6.61, "LDA": 6.55, "HSE06": 5.62}, "e33_C_per_m2": {"r²SCAN+rVV10": 2.1, "r²SCAN": 2.0, "PBEsol": 2.14, "LDA": 2.25, "HSE06": 2.02}, "e31_C_per_m2": {"r²SCAN+rVV10": -0.58, "r²SCAN": -0.55, "PBEsol": -0.57, "LDA": -0.61, "HSE06": -0.55}, "e15_C_per_m2": {"r²SCAN+rVV10": -0.3, "r²SCAN": -0.27, "PBEsol": -0.28, "LDA": -0.31, "HSE06": -0.26}, "d33_pm_per_V": {"r²SCAN+rVV10": 20.8, "r²SCAN": 19.3, "PBEsol": 23.1, "LDA": 23.9, "HSE06": 19.2}, "d31_pm_per_V": {"r²SCAN+rVV10": -8.3, "r²SCAN": -7.6, "PBEsol": -9.1, "LDA": -9.4, "HSE06": -7.5}, "d15_pm_per_V": {"r²SCAN+rVV10": -4.4, "r²SCAN": -3.9, "PBEsol": -4.4, "LDA": -4.6, "HSE06": -3.7}, "d33f_pm_per_V": {"r²SCAN+rVV10": 10.72, "r²SCAN": 10.21, "PBEsol": 11.65, "LDA": 11.69, "HSE06": 10.26}, "e31f_C_per_m2": {"r²SCAN+rVV10": -1.87, "r²SCAN": -1.74, "PBEsol": -1.92, "LDA": -2.07, "HSE06": -1.75}, "thickness_coupling_kt2_percent": {"r²SCAN+rVV10": 14.2, "r²SCAN": 13.0, "PBEsol": 14.7, "LDA": 15.7, "HSE06": 13.6}, "C33_GPa": {"r²SCAN+rVV10": 196, "r²SCAN": 196, "PBEsol": 183, "LDA": 193, "HSE06": 197}, "C11_GPa": {"r²SCAN+rVV10": 239, "r²SCAN": 238, "PBEsol": 230, "LDA": 242, "HSE06": 245}, "C12_GPa": {"r²SCAN+rVV10": 135, "r²SCAN": 131, "PBEsol": 130, "LDA": 140, "HSE06": 131}, "C13_GPa": {"r²SCAN+rVV10": 120, "r²SCAN": 117, "PBEsol": 116, "LDA": 125, "HSE06": 118}, "C44_GPa": {"r²SCAN+rVV10": 68, "r²SCAN": 69, "PBEsol": 65, "LDA": 67, "HSE06": 72}, "sound_speed_along_c_km_per_s": {"r²SCAN+rVV10": 6.25, "r²SCAN": 6.22, "PBEsol": 6.05, "LDA": 6.15, "HSE06": 6.26}, "gap_eV": {"r²SCAN+rVV10": 2.51, "r²SCAN": 2.52, "PBEsol": 2.08, "LDA": 2.21, "HSE06": 3.3}, "lattice_constants_A": {"r²SCAN+rVV10": [3.395, 5.228], "r²SCAN": [3.401, 5.251], "PBEsol": [3.394, 5.222], "LDA": [3.365, 5.166], "HSE06": [3.4, 5.247]}, "what_explains_them_in_r²SCAN+rVV10": {"c_over_a": 1.54, "mean_u": 0.3934, "least_and_most_buckling_of_a_column_A": [0.35, 0.69], "volume_per_cation_site_A3": 26.09, "density_g_per_cm3": 5.863, "by_element": {"Ga": {"coordination": 3.9, "bond_A": 1.97, "bader_charge_e": 1.62, "born_charge_11_33_e": [2.75, 2.81], "shift_against_N_pm_per_MV_per_cm": 0.33, "shift_against_N_pm_per_percent_of_strain": 0.88}, "Gd": {"coordination": 4.1, "bond_A": 2.253, "bader_charge_e": 1.88, "born_charge_11_33_e": [3.21, 3.49], "shift_against_N_pm_per_MV_per_cm": 0.52, "shift_against_N_pm_per_percent_of_strain": 2.42}, "Sc": {"coordination": 4.0, "bond_A": 2.097, "bader_charge_e": 1.89, "born_charge_11_33_e": [3.06, 3.38], "shift_against_N_pm_per_MV_per_cm": 0.55, "shift_against_N_pm_per_percent_of_strain": 2.32}, "N": {"coordination": 3.7, "bond_A": 2.019, "bader_charge_e": -1.73, "born_charge_11_33_e": [-2.9, -3.06]}}, "largest_shear_stress_that_the_held_shape_leaves_GPa": 0.5, "effective_polar_frequency_11_33_per_cm": [496, 409], "ions'_part_of_the_permittivity_33": {"linear": 9.22, "between fields of ±1 MV/cm": 9.23}, "with_the_ions_clamped": {"e33_C_per_m2": -0.83, "C33_GPa": 327}, "ions'_part_of_e33_C_per_m2": {"linear": 2.93, "between strains of ±0.5%": 2.93}}}}, "changes": {"from": "GaN with Sc on 25% of the cation sites, stress-free", "the wurtzite phase's static permittivity along c": {"r²SCAN+rVV10": 2.92, "r²SCAN": 2.9, "PBEsol": 3.15, "LDA": 3.17, "HSE06": 2.79, "methods_agree_on_the_sign": "yes"}, "the wurtzite phase's e33, in C/m²": {"r²SCAN+rVV10": 0.58, "r²SCAN": 0.57, "PBEsol": 0.66, "LDA": 0.67, "HSE06": 0.57, "methods_agree_on_the_sign": "yes"}, "the wurtzite phase's d33 with its plane clamped, in pm/V": {"r²SCAN+rVV10": 5.08, "r²SCAN": 4.91, "PBEsol": 5.87, "LDA": 5.82, "HSE06": 4.93, "methods_agree_on_the_sign": "yes"}, "the wurtzite phase's thickness coupling kt², in %": {"r²SCAN+rVV10": 7.0, "r²SCAN": 6.6, "PBEsol": 7.9, "LDA": 8.2, "HSE06": 6.9, "methods_agree_on_the_sign": "yes"}, "the wurtzite phase's C33, in GPa": {"r²SCAN+rVV10": -73, "r²SCAN": -74, "PBEsol": -73, "LDA": -76, "HSE06": -76, "methods_agree_on_the_sign": "yes"}}, "r²SCAN+rVV10_structure_of_the_wurtzite_phase": {"cell_A": [[10.185, 0.0, 0.0], [0.0, 11.76, 0.0], [0.0, 0.0, 10.456]], "fractional_positions": {"Ga": "0.0034 0.0020 0.0039; 0.1647 0.2461 0.0133; 0.9943 0.1582 0.2484; 0.1680 0.4116 0.2484; 0.9956 0.0014 0.5016; 0.9991 0.1546 0.7545; 0.0019 0.4870 0.0102; 0.1613 0.9226 0.2554; 0.0084 0.5114 0.5025; 0.1631 0.7560 0.5102; 0.9985 0.6766 0.7606; 0.1613 0.9213 0.7493; 0.3441 0.1652 0.2561; 0.5018 0.4076 0.2618; 0.5122 0.2502 0.5002; 0.3339 0.4966 0.0156; 0.4947 0.7545 0.0083; 0.5033 0.9224 0.2507; 0.4928 0.7520 0.4979; 0.4894 0.9181 0.7588; 0.8442 0.2430 0.0033; 0.6667 0.1680 0.2444; 0.8337 0.2417 0.4981; 0.6720 0.1613 0.7607; 0.8326 0.7591 0.0141; 0.8309 0.9317 0.2482; 0.6627 0.4968 0.5024; 0.8456 0.9199 0.7644", "Gd": "0.1659 0.2456 0.4794; 0.1704 0.4189 0.7587; 0.0073 0.6669 0.2300; 0.6648 0.0147 0.5139; 0.8428 0.4035 0.7256; 0.6681 0.4907 0.9963; 0.8343 0.7533 0.4894; 0.6653 0.6811 0.7559", "Sc": "0.1670 0.7550 0.9812; 0.3231 0.9990 0.0093; 0.4934 0.2491 0.9971; 0.3341 0.9884 0.4872; 0.3293 0.1584 0.7454; 0.4950 0.4098 0.7326; 0.3322 0.6790 0.2436; 0.3353 0.5105 0.4799; 0.3345 0.6712 0.7430; 0.6680 0.9986 0.9829; 0.8335 0.4014 0.2638; 0.6557 0.6680 0.2416", "N": "0.0021 0.0012 0.1903; 0.1692 0.2422 0.2087; 0.9801 0.1558 0.4325; 0.1595 0.4309 0.4380; 0.0002 0.9984 0.6916; 0.1532 0.2361 0.6947; 0.0037 0.1631 0.9459; 0.1706 0.4134 0.9754; 0.0024 0.4772 0.1952; 0.1797 0.7747 0.1760; 0.0209 0.6657 0.4436; 0.1495 0.9147 0.4434; 0.0065 0.5274 0.6883; 0.1588 0.7592 0.7067; 0.9882 0.6584 0.9606; 0.1558 0.9257 0.9351; 0.3317 0.0034 0.2130; 0.4999 0.2499 0.1968; 0.3634 0.1599 0.4443; 0.5067 0.4098 0.4516; 0.3291 0.9903 0.6916; 0.5129 0.2331 0.6904; 0.3208 0.1665 0.9471; 0.4751 0.4134 0.9330; 0.3377 0.4933 0.2094; 0.4960 0.7660 0.1924; 0.3252 0.6866 0.4464; 0.5042 0.9050 0.4349; 0.3409 0.5082 0.6753; 0.4883 0.7696 0.6835; 0.3424 0.6582 0.9512; 0.4876 0.9097 0.9451; 0.6624 0.0066 0.1927; 0.8355 0.2348 0.1886; 0.6714 0.1914 0.4276; 0.8400 0.4173 0.4695; 0.6665 0.9930 0.7378; 0.8335 0.2118 0.6815; 0.6767 0.1764 0.9451; 0.8573 0.4000 0.9448; 0.6622 0.4881 0.2103; 0.8216 0.7689 0.2057; 0.6427 0.6546 0.4469; 0.8408 0.9338 0.4326; 0.6600 0.4987 0.6962; 0.8522 0.7666 0.7044; 0.6666 0.6827 0.9759; 0.8487 0.9154 0.9517"}}, "run_times": ["one phase's search with PET-MAD, and its r²SCAN+rVV10 relaxations in our DFT code, 2 runs (96 atoms): 123 to 193 s each on 8 vCPUs (AMD EPYC).", "r²SCAN+rVV10 relaxations and responses to fields and strains, for 1 phase, in our DFT code (96 atoms): 149 s on one H200.", "the phases relaxed again in r²SCAN, in our DFT code, with steps from PET-MAD (96 atoms): 67 s on 8 vCPUs (AMD EPYC).", "r²SCAN relaxations and responses to fields and strains, for 1 phase, in our DFT code (96 atoms): 92 s on one H200.", "the phases relaxed again in PBEsol, in our DFT code, with steps from PET-MAD (96 atoms): 60 s on 8 vCPUs (AMD EPYC).", "PBEsol relaxations and responses to fields and strains, for 1 phase, in our DFT code (96 atoms): 79 s on one H200.", "the phases relaxed again in LDA, in our DFT code, with steps from PET-MAD (96 atoms): 56 s on 8 vCPUs (AMD EPYC).", "LDA relaxations and responses to fields and strains, for 1 phase, in our DFT code (96 atoms): 74 s on one H200.", "HSE06 relaxations and responses to fields and strains, for 1 phase, in our DFT code (96 atoms): 231 s on one H200."]}